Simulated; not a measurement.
{"material": "monolayer MoSi₂N₄ on Ni(100)", "family": "contacts to monolayer semiconductors", "design": {"channel": "MoSi2N4", "contact": "Ni", "face": "(100)"}, "system": "monolayer MoSi₂N₄ on Ni(100)", "channel": "MoSi₂N₄", "contact": "Ni", "contact_structure": "fcc", "contact_face": "(100)", "method": "One unstrained sheet on a slab of the contact, relaxed in r²SCAN+rVV10 by our DFT code, with 0.1 eV of Gaussian smearing, from a structure that the learned potential PET-MAD had chosen and relaxed. The free sheet's HSE06 band edges, with spin–orbit shifts from r²SCAN in VASP, are placed by the electrostatic potential at the sheet's innermost atoms. The values are the cells' weighted mean.", "check_against_measurements": {"summary": "Against published spectra of 18 monolayers on clean conductors (such as those of Bruix et al.), hole barriers were 0.20 eV off (root mean square, and 0.64 at worst), and the change from one channel to another 0.13 eV off, while three monolayer transistors' electron barriers (Xing et al. and Liu et al.) were 0.16 to 0.63 eV under the calculated ones. The change from one contact to another is much less sure: in those spectra it was 0.23 eV off, no better than predicting no change (0.20), and in devices, mostly of thicker flakes that were calculated as one sheet, it was 0.34 eV off against 0.42, a gain that rests on one laboratory's series, with only 5 of 14 large calculated changes measured at half their size or more. One more measured contact gave no result, as its relaxation didn't settle. A later comparison, with one spectrum each of MoSSe, WSSe, PtTe₂, phosphorene, arsenene and PbI₂ (such as that of Sakano et al.), was worse: their hole barriers were 0.38 eV off (0.73 for phosphorene), and a change of channel 0.41 eV, against 0.73 for predicting none. Beyond those, only the dichalcogenides of Mo and W, PtSe₂, InSe and GaSe were compared. The other properties, the metallic compounds and most of the other contacts weren't.", "properties": {"electron barrier": {"bar": "missed, with an error of 0.23 eV in a change of contact in spectra, against 0.20 for predicting no change, though it met the bar in devices and, over all the spectra, for a change of channel", "least_change_taken_as_resolved": "0.45 eV"}, "hole barrier": {"bar": "missed, with an error of 0.23 eV in a change of contact in spectra, against 0.20 for predicting no change, though it met the bar in devices and, over all the spectra, for a change of channel", "least_change_taken_as_resolved": "0.45 eV"}}, "failed": {"a barrier's change between two contacts, against spectra": "an error in a change of 0.23 eV, against a bar of 0.40 and 0.20 for predicting no change, though it beat that against devices"}}, "limits": "This is an ideal, clean and static contact to an undoped sheet, unlike a metal that is evaporated straight onto one. The free sheet's edges are moved rigidly, which leaves out the contact's screening of the gap and the mixing of their states. Barriers read from transistors can be far lower. Only pure Fe, Co and Ni have spin, and no charge density wave is looked for, though a contact's free top layer can relax into one. The sheet can shift one thin slab's work function by up to about 0.3 eV.", "caution": "Some of these results are doubtful; see the notes after them.", "definitions": "The electron barrier is the sheet's conduction edge less the Fermi level, and the hole barrier the Fermi level less its valence edge. The spacing is between the two facing planes of atoms. The work of separation parts the two without letting either relax.", "free_sheet": {"structure": "MoSi₂N₄ type (α₁)", "lattice_A": [2.889, 2.889], "ionisation_energy_eV": 5.873, "electron_affinity_eV": 3.496}, "values": {"electron_barrier_eV": 0.001, "hole_barrier_eV": 2.376, "work_function_of_slab_underside_eV": 5.067, "vacuum_level_change_on_adding_sheet_eV": -1.593, "rigid_work_of_separation_J_per_m2": 0.847, "spacing_between_outer_planes_A": 2.12}, "cells": [{"contact_thickness": "5 planes", "contact_strains": [0.0209, -0.0176], "area_A2": 36.15, "weight": 0.5, "values": {"electron_barrier_eV": 0.003, "hole_barrier_eV": 2.374, "work_function_of_slab_underside_eV": 5.078, "vacuum_level_change_on_adding_sheet_eV": -1.602, "rigid_work_of_separation_J_per_m2": 0.834, "spacing_between_outer_planes_A": 2.127}, "largest_force_eV_per_A": 0.023, "structure_from_learned_potential": {"cell_A": [[0.0, 5.004, 0.0], [-7.223, -2.502, 0.0], [0.0, 0.0, 29.894]], "symbols": ["Mo", "N", "Si", "N", "N", "Si", "N", "Mo", "N", "Si", "N", "N", "Si", "N", "Mo", "N", "Si", "N", "N", "Si", "N", "Mo", "N", "Si", "N", "N", "Si", "N", "Mo", "N", "Si", "N", "N", "Si", "N", "Ni", "Ni", "Ni", "Ni", "Ni", "Ni", "Ni", "Ni", "Ni", "Ni", "Ni", "Ni", "Ni", "Ni", "Ni", "Ni", "Ni", "Ni", "Ni", "Ni", "Ni", "Ni", "Ni", "Ni", "Ni", "Ni", "Ni", "Ni", "Ni", "Ni"], "positions_A": [[-12.522, -0.844, 19.399], [-12.524, 0.824, 20.654], [-12.524, 0.824, 22.391], [-11.078, -0.01, 22.893], [-12.529, 0.823, 18.125], [-12.524, 0.823, 16.431], [-11.091, -0.014, 15.877], [-9.633, -0.843, 19.398], [-9.634, 0.824, 20.651], [-9.635, 0.824, 22.389], [-8.19, -0.01, 22.893], [-9.634, 0.82, 18.109], [-9.631, 0.82, 16.406], [-8.17, -0.014, 15.876], [-11.077, 1.656, 19.394], [-11.078, 3.326, 20.654], [-11.079, 3.326, 22.391], [-9.634, 2.492, 22.894], [-11.074, 3.33, 18.13], [-11.072, 3.332, 16.438], [-9.63, 2.497, 15.884], [-6.744, -0.844, 19.399], [-6.745, 0.824, 20.654], [-6.745, 0.824, 22.391], [-5.3, -0.01, 22.894], [-6.738, 0.823, 18.125], [-6.737, 0.823, 16.431], [-5.282, -0.01, 15.894], [-8.189, 1.656, 19.394], [-8.191, 3.326, 20.654], [-8.19, 3.326, 22.39], [-6.745, 2.493, 22.894], [-8.194, 3.33, 18.129], [-8.189, 3.332, 16.438], [-6.756, 2.493, 15.894], [0.09, 0.005, 13.882], [-2.407, 0.002, 13.862], [-4.904, 0.004, 13.882], [-0.093, 2.512, 13.832], [-2.406, 2.514, 13.671], [-4.721, 2.512, 13.831], [-6.017, 1.252, 12.129], [-1.19, 3.787, 12.1], [-3.625, 3.787, 12.1], [-6.022, -1.25, 12.129], [-1.192, 1.218, 12.102], [-3.623, 1.219, 12.103], [-4.816, 0.0, 10.386], [0.0, 2.502, 10.386], [-2.408, 2.502, 10.386], [-4.816, 2.502, 10.386], [0.0, 0.0, 10.386], [-2.408, 0.0, 10.386], [-3.612, -1.251, 8.662], [-6.019, -1.251, 8.662], [-1.204, 1.251, 8.662], [-3.612, 1.251, 8.662], [-6.019, 1.251, 8.662], [-1.204, 3.753, 8.662], [-2.408, 2.502, 7.0], [-4.816, 2.502, 7.0], [0.0, 0.0, 7.0], [-2.408, 0.0, 7.0], [-4.816, 0.0, 7.0], [0.0, 2.502, 7.0]]}, "structure_after_dft": {"cell_A": [[0.0, 5.004, 0.0], [-7.223, -2.502, 0.0], [0.0, 0.0, 29.894]], "symbols": ["Mo", "N", "Si", "N", "N", "Si", "N", "Mo", "N", "Si", "N", "N", "Si", "N", "Mo", "N", "Si", "N", "N", "Si", "N", "Mo", "N", "Si", "N", "N", "Si", "N", "Mo", "N", "Si", "N", "N", "Si", "N", "Ni", "Ni", "Ni", "Ni", "Ni", "Ni", "Ni", "Ni", "Ni", "Ni", "Ni", "Ni", "Ni", "Ni", "Ni", "Ni", "Ni", "Ni", "Ni", "Ni", "Ni", "Ni", "Ni", "Ni", "Ni", "Ni", "Ni", "Ni", "Ni", "Ni"], "positions_A": [[-12.544, -0.855, 19.432], [-12.543, 0.813, 20.673], [-12.544, 0.812, 22.408], [-11.099, -0.022, 22.903], [-12.55, 0.813, 18.181], [-12.55, 0.813, 16.455], [-11.118, -0.029, 15.964], [-9.655, -0.853, 19.433], [-9.655, 0.814, 20.671], [-9.654, 0.812, 22.406], [-8.21, -0.022, 22.903], [-9.656, 0.811, 18.164], [-9.655, 0.808, 16.425], [-8.194, -0.029, 15.968], [-11.098, 1.645, 19.427], [-11.099, 3.314, 20.674], [-11.099, 3.314, 22.408], [-9.654, 2.48, 22.904], [-11.096, 3.316, 18.193], [-11.094, 3.32, 16.477], [-9.653, 2.492, 15.961], [-6.765, -0.854, 19.433], [-6.766, 0.813, 20.673], [-6.765, 0.812, 22.408], [-5.321, -0.022, 22.904], [-6.76, 0.813, 18.181], [-6.761, 0.813, 16.454], [-5.3, -0.016, 15.97], [-8.211, 1.645, 19.427], [-8.21, 3.314, 20.674], [-8.21, 3.314, 22.408], [-6.765, 2.481, 22.904], [-8.213, 3.315, 18.194], [-8.214, 3.321, 16.479], [-6.786, 2.486, 15.97], [0.091, -0.009, 13.918], [-2.412, -0.01, 13.897], [-4.909, -0.008, 13.921], [-0.073, 2.535, 13.81], [-2.402, 2.532, 13.649], [-4.725, 2.534, 13.843], [-6.021, 1.241, 12.134], [-1.193, 3.798, 12.107], [-3.624, 3.795, 12.11], [-6.012, -1.266, 12.134], [-1.19, 1.217, 12.12], [-3.625, 1.22, 12.122], [-4.816, 0.0, 10.388], [0.0, 2.502, 10.388], [-2.408, 2.502, 10.388], [-4.816, 2.502, 10.388], [0.0, 0.0, 10.388], [-2.408, 0.0, 10.388], [-3.612, -1.251, 8.636], [-6.019, -1.251, 8.636], [-1.204, 1.251, 8.636], [-3.612, 1.251, 8.636], [-6.019, 1.251, 8.636], [-1.204, 3.753, 8.636], [-2.408, 2.502, 6.969], [-4.816, 2.502, 6.969], [0.0, 0.0, 6.969], [-2.408, 0.0, 6.969], [-4.816, 0.0, 6.969], [0.0, 2.502, 6.969]]}}, {"contact_thickness": "6 planes", "contact_strains": [0.0209, -0.0176], "area_A2": 36.15, "weight": 0.5, "values": {"electron_barrier_eV": -0.0, "hole_barrier_eV": 2.377, "work_function_of_slab_underside_eV": 5.056, "vacuum_level_change_on_adding_sheet_eV": -1.583, "rigid_work_of_separation_J_per_m2": 0.861, "spacing_between_outer_planes_A": 2.112}, "largest_force_eV_per_A": 0.034, "structure_from_learned_potential": {"cell_A": [[0.0, 5.004, 0.0], [-7.223, -2.502, 0.0], [0.0, 0.0, 31.617]], "symbols": ["Mo", "N", "Si", "N", "N", "Si", "N", "Mo", "N", "Si", "N", "N", "Si", "N", "Mo", "N", "Si", "N", "N", "Si", "N", "Mo", "N", "Si", "N", "N", "Si", "N", "Mo", "N", "Si", "N", "N", "Si", "N", "Ni", "Ni", "Ni", "Ni", "Ni", "Ni", "Ni", "Ni", "Ni", "Ni", "Ni", "Ni", "Ni", "Ni", "Ni", "Ni", "Ni", "Ni", "Ni", "Ni", "Ni", "Ni", "Ni", "Ni", "Ni", "Ni", "Ni", "Ni", "Ni", "Ni", "Ni", "Ni", "Ni", "Ni", "Ni", "Ni"], "positions_A": [[-7.707, 1.659, 21.122], [-7.708, 3.327, 22.377], [-7.708, 3.327, 24.114], [-6.263, 2.493, 24.616], [-7.714, 3.326, 19.848], [-7.709, 3.326, 18.154], [-6.275, 2.489, 17.601], [-4.818, 1.66, 21.121], [-4.819, 3.327, 22.374], [-4.819, 3.327, 24.112], [-3.374, 2.493, 24.616], [-4.818, 3.323, 19.832], [-4.815, 3.322, 18.129], [-3.355, 2.489, 17.6], [-6.262, 4.159, 21.117], [-6.263, 5.829, 22.376], [-6.264, 5.829, 24.113], [-4.819, 4.995, 24.616], [-6.259, 5.833, 19.852], [-6.257, 5.834, 18.161], [-4.815, 5.0, 17.607], [-1.929, 1.659, 21.122], [-1.93, 3.327, 22.377], [-1.93, 3.327, 24.114], [-0.485, 2.493, 24.617], [-1.923, 3.326, 19.848], [-1.922, 3.326, 18.153], [-0.466, 2.493, 17.617], [-3.374, 4.159, 21.117], [-3.375, 5.829, 22.376], [-3.375, 5.829, 24.113], [-1.929, 4.996, 24.617], [-3.378, 5.833, 19.852], [-3.374, 5.834, 18.161], [-1.94, 4.995, 17.617], [0.095, 0.01, 15.553], [-2.318, 0.006, 15.603], [-4.815, 0.002, 15.583], [-0.089, 2.507, 15.603], [-2.502, 2.512, 15.553], [-4.814, 2.514, 15.39], [-6.031, 1.219, 13.825], [-1.202, 3.754, 13.852], [-3.598, 3.787, 13.822], [-6.033, -1.217, 13.822], [-1.206, 1.252, 13.851], [-3.599, 1.219, 13.824], [-4.816, 0.0, 12.107], [0.0, 2.502, 12.107], [-2.408, 2.502, 12.107], [-4.816, 2.502, 12.107], [0.0, 0.0, 12.107], [-2.408, 0.0, 12.107], [-3.612, -1.251, 10.384], [-6.019, -1.251, 10.384], [-1.204, 1.251, 10.384], [-3.612, 1.251, 10.384], [-6.019, 1.251, 10.384], [-1.204, 3.753, 10.384], [-2.408, 2.502, 8.662], [-4.816, 2.502, 8.662], [0.0, 0.0, 8.662], [-2.408, 0.0, 8.662], [-4.816, 0.0, 8.662], [0.0, 2.502, 8.662], [-1.204, 1.251, 7.0], [-3.612, 1.251, 7.0], [-6.019, 1.251, 7.0], [-1.204, 3.753, 7.0], [-3.612, -1.251, 7.0], [-6.019, -1.251, 7.0]]}, "structure_after_dft": {"cell_A": [[0.0, 5.004, 0.0], [-7.223, -2.502, 0.0], [0.0, 0.0, 31.617]], "symbols": ["Mo", "N", "Si", "N", "N", "Si", "N", "Mo", "N", "Si", "N", "N", "Si", "N", "Mo", "N", "Si", "N", "N", "Si", "N", "Mo", "N", "Si", "N", "N", "Si", "N", "Mo", "N", "Si", "N", "N", "Si", "N", "Ni", "Ni", "Ni", "Ni", "Ni", "Ni", "Ni", "Ni", "Ni", "Ni", "Ni", "Ni", "Ni", "Ni", "Ni", "Ni", "Ni", "Ni", "Ni", "Ni", "Ni", "Ni", "Ni", "Ni", "Ni", "Ni", "Ni", "Ni", "Ni", "Ni", "Ni", "Ni", "Ni", "Ni", "Ni", "Ni"], "positions_A": [[-7.727, 1.644, 21.143], [-7.725, 3.312, 22.383], [-7.726, 3.312, 24.118], [-6.281, 2.478, 24.613], [-7.732, 3.312, 19.893], [-7.733, 3.312, 18.168], [-6.303, 2.47, 17.672], [-4.837, 1.647, 21.142], [-4.837, 3.313, 22.38], [-4.837, 3.312, 24.116], [-3.393, 2.478, 24.613], [-4.838, 3.309, 19.872], [-4.837, 3.307, 18.132], [-3.374, 2.469, 17.675], [-6.28, 4.144, 21.137], [-6.281, 5.813, 22.383], [-6.282, 5.814, 24.117], [-4.837, 4.979, 24.614], [-6.279, 5.816, 19.903], [-6.278, 5.819, 18.188], [-4.836, 4.992, 17.673], [-1.948, 1.645, 21.144], [-1.949, 3.312, 22.383], [-1.948, 3.312, 24.118], [-0.503, 2.478, 24.614], [-1.942, 3.311, 19.892], [-1.943, 3.312, 18.167], [-0.483, 2.481, 17.682], [-3.394, 4.144, 21.137], [-3.393, 5.813, 22.383], [-3.393, 5.814, 24.117], [-1.948, 4.98, 24.614], [-3.396, 5.815, 19.904], [-3.397, 5.82, 18.19], [-1.969, 4.984, 17.683], [0.089, 0.024, 15.573], [-2.321, -0.006, 15.637], [-4.82, -0.011, 15.617], [-0.09, 2.498, 15.639], [-2.485, 2.527, 15.547], [-4.811, 2.531, 15.376], [-6.033, 1.218, 13.844], [-1.206, 3.746, 13.861], [-3.6, 3.797, 13.832], [-6.032, -1.211, 13.834], [-1.199, 1.239, 13.861], [-3.598, 1.216, 13.843], [-4.816, 0.0, 12.117], [0.0, 2.502, 12.117], [-2.408, 2.502, 12.117], [-4.816, 2.502, 12.117], [0.0, 0.0, 12.117], [-2.408, 0.0, 12.117], [-3.612, -1.251, 10.388], [-6.019, -1.251, 10.388], [-1.204, 1.251, 10.388], [-3.612, 1.251, 10.388], [-6.019, 1.251, 10.388], [-1.204, 3.753, 10.388], [-2.408, 2.502, 8.64], [-4.816, 2.502, 8.64], [0.0, 0.0, 8.64], [-2.408, 0.0, 8.64], [-4.816, 0.0, 8.64], [0.0, 2.502, 8.64], [-1.204, 1.251, 6.976], [-3.612, 1.251, 6.976], [-6.019, 1.251, 6.976], [-1.204, 3.753, 6.976], [-3.612, -1.251, 6.976], [-6.019, -1.251, 6.976]]}}], "notes_on_the_results": {"notes": ["in the slab's own method the sheet's conduction edge lies at −0.07 eV from the Fermi level, so with 0.1 eV of smearing electrons enter that band and hold the Fermi level there; the electron barrier uses HSE06's edge with its spin–orbit shift, which lies at +0.07 eV from that one", "some of the sheet's atoms lie about a bond's length from the contact's, so mixed states may lie in its gap"]}, "run_times": ["starting structure from the learned potential PET-MAD, 2 runs (65 to 71 atoms): 48 to 50 s each on 16 vCPUs (Intel Xeon).", "r²SCAN+rVV10 relaxation in our DFT code, 2 runs (65 to 71 atoms): 838 to 1,012 s each on 60 vCPUs (AMD EPYC).", "r²SCAN+rVV10 single point in our DFT code, 2 runs (65 to 71 atoms): 861 to 2,038 s each on 60 vCPUs (AMD EPYC).", "r²SCAN+rVV10 single points on the whole and its two parts in our DFT code, 2 runs (65 to 71 atoms): 686 to 731 s each on 60 vCPUs (AMD EPYC)."]}